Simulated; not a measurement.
{"formula": "MnFe5", "space_group": "Cm", "property": "magnetic moments under pressure", "method": {"name": "r²SCAN, from cells of slightly less and more volume with the shape and atoms relaxed, at 0 K", "program": "dft", "known_error": "In our tests of r²SCAN on three strongly magnetic metals, the net moment's fall with pressure was within 12% of the measured one in two of them, but three times too small in YFe₂, and in 29 crystals whose d ln m/d ln V was 1 or more, another meta-GGA found no magnetic order in half, and typically differed by a factor of two in the rest."}, "notes": ["The remaining notes are on the crystal's structure and ground state.", "r²SCAN puts the magnetic metals Cr, Fe and Co too low in energy beside many of their compounds, so one that has been made can seem unstable, most of all where that element is among its competing phases.", "r²SCAN can give a metal moments that are too large, or that the real one lacks, and can choose the wrong order."], "caution": "Some of these results are doubtful; see the notes after them.", "structure": {"cell": {"a": 9.824, "b": 2.463, "c": 6.408, "beta": 103.04}, "sites": [["Mn", "2a", 0, 0, 0], ["Fe", "2a", 0.071, 0, 0.6425], ["Fe", "2a", 0.3292, 0, 0.6586], ["Fe", "2a", 0.4052, 0, 0.3135], ["Fe", "2a", 0.6633, 0, 0.329], ["Fe", "2a", 0.739, 0, 0.9777]], "relaxed_in": "r²SCAN", "starting_structure": "a calculated one from the Alexandria database"}, "values": {"log_moment_slope_with_log_volume": 0.43, "hydrostatic_bulk_modulus_GPa": 151}, "ground_state": {"method": "r²SCAN", "program": "dft", "energy_above_hull_meV_per_atom": 149, "magnetic_order": "ferromagnetic"}, "notes_on_the_results": {"notes": ["With 2% less and more volume (steps of 0.02 in ln V), and the shape and atoms relaxed, in the same magnetic order, the pressure changes by +3.17 and −2.86 GPa, which is a bulk modulus of 151 GPa. Each 1% of volume changes a by 0.34%, b by 0.31% and c by 0.34%, and the angles too.", "The integral of the spin density's size, which is 3.17 μB per atom, changes by −0.86% when squeezed and by +0.87% when stretched, so d ln m/d ln V is 0.43. The net moment changes by −0.116 and +0.122 μB per formula unit.", "Its elastic constants didn't settle whether the structure is mechanically stable, and these results are for it with its symmetry kept."]}, "run_times": {"this_property": ["r²SCAN relaxation in a fixed cell, 7 runs (6 atoms, 1,152 k-points, spin-polarised): from 21 s (2 steps) to 31 s (3 steps) on 16 vCPUs (AMD EPYC), summing to 3.1 min."]}}